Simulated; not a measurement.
{"formula": "Pd2PuO6", "space_group": "P-31m", "property": "magnetic ground state among collinear orders", "method": {"name": "r²SCAN", "program": "dft", "known_error": "On compounds of Ce, Yb and the actinides in our tests, it told rightly whether a magnet has a net moment or is an antiferromagnet in 29 of 41, and gave moments to 30 of 43 that have no magnetic order."}, "notes": ["The moments are spins alone, and a site's is that within a sphere whose radius is about 0.4 of its atom's shortest bond.", "The values with spin–orbit coupling rest on a further run, with no atom moved and the spins started along c. All the others leave it out. A small change in an actinide's spin doesn't show that the coupling matters little.", "A partly filled 5f shell has several states in r²SCAN, and a calculation can end in one that is up to 0.1 eV per atom above the lowest, with another gap and another ranking of the magnetic orders.", "The moments on plutonium are the spins alone, without the orbital moment, which opposes the spin and is usually as large or larger. The real moments on plutonium, and their order, may be quite different, or they may vanish.", "r²SCAN puts the filled 5f levels of plutonium too high and the empty ones too low, so the real gap may be much wider than r²SCAN's, as it was by 1.5 to 2 eV in our tests of three dioxides."], "caution": "Some of these results are doubtful; see the notes after them.", "values": {"magnetic_order": "antiferromagnetic", "kind_of_order_is_decided_in_this_method": true, "net_moment_μB_per_formula_unit": 0.0, "site_moments_μB": {"Pu": [3.49, -3.49], "O": [0.05, -0.05]}, "with_spin_orbit": {"sizes_of_spin_moments_μB": {"Pu": 3.31}}, "without_it_on_the_same_k_points": {"sizes_of_spin_moments_μB": {"Pu": 3.49}}, "list_of_orders": [{"order": "the ground state's order (spins opposed in all of the Pu–Pu pairs at 4.80 Å and none at 5.14 Å)", "energy_meV_per_magnetic_atom": -8.4}, {"order": "spins opposed in none of the Pu–Pu pairs at 4.80 Å and 2/3 at 5.14 Å", "energy_meV_per_magnetic_atom": -6.1}, {"order": "spins opposed in all of the Pu–Pu pairs at 4.80 Å and 2/3 at 5.14 Å", "energy_meV_per_magnetic_atom": -2.6}, {"order": "spins opposed in half of the Pu–Pu pairs at 4.80 Å and 2/3 at 5.14 Å", "energy_meV_per_magnetic_atom": -2.0}, {"order": "parallel spins", "energy_meV_per_magnetic_atom": 0}]}, "structure": {"cell": {"a": 5.14, "c": 4.8}, "sites": [["Pd", "2c", "1/3", "2/3", 0], ["Pu", "1b", 0, 0, 0.5], ["O", "6k", 0.3511, 0, 0.2275]], "relaxed_in": "r²SCAN", "starting_structure": "a calculated one from the Alexandria database"}, "ground_state": {"method": "r²SCAN", "program": "dft", "energy_above_hull_meV_per_atom": 15}, "notes_on_the_results": {"notes": ["By their coarse meshes of k-points, the list's energies can be several meV off.", "Spins are opposed in all of the Pu–Pu pairs at 4.80 Å and in none at 5.14 Å. The spins form alternating (001) layers, 4.8 Å apart.", "This is the lowest state found from five collinear starts. The list's distances and energies, per Pu, are from rougher runs with fewer k-points, on the structure relaxed from parallel spins. With the full k-points, and relaxed only where that promised a gain, this state lies 8.4 meV per Pu below parallel spins. Relaxing this order promised next to no gain, so its structure is the one to which the parallel start relaxed."]}}